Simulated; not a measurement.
{"formula": "La2InSi2", "space_group": "Pbam", "property": "surface energy and work function", "of": {"face": "(0 1 0)", "termination": "La, with Si at 0.60 Å beneath it as cut"}, "method": {"name": "r²SCAN on a slab", "program": "dft", "known_error": "In our r²SCAN tests, work functions were 0.2 eV too low on average and up to 0.7 (37 faces of 16 crystals), and five elements' mean surface energies within 21% of measurement; compounds' are untested."}, "notes": ["The surface stress is rough: in our test on one face of a metal, it went from 0.8 to 1.9 N/m with the mesh and the thickness.", "The slab is bare and stoichiometric. A learned potential (PET-OMat) chose its cut and starting positions, from which r²SCAN relaxed it. A reconstruction may have been missed, and no other thickness was tried."], "caution": "The crystal's structure or ground state is in some doubt; see the notes after the results.", "structure": {"cell": {"a": 7.708, "b": 14.991, "c": 4.438}, "sites": [["La", "4g", 0.1136, 0.2172, 0], ["La", "4g", 0.2497, 0.9651, 0], ["In", "4h", 0.0651, 0.6249, 0.5], ["Si", "4h", 0.0503, 0.0752, 0.5], ["Si", "4h", 0.1746, 0.8158, 0.5]], "relaxed_in": "r²SCAN", "starting_structure": "a calculated one from the Materials Project", "slab": {"atoms": 20, "thickness_A": 15.0, "surface_cell": {"a": 4.44, "b": 7.71, "gamma": 90.0}}}, "values": {"surface_energy_J_per_m2": 1.01, "work_function_eV": 2.65, "tensile_surface_stress_averaged_over_directions_N_per_m": 0.7, "outer_atoms_move_out_from_slab_middle_A": {"La": -0.09}}, "ground_state": {"method": "r²SCAN", "program": "dft", "energy_above_hull_meV_per_atom": 0, "magnetic_order": "none"}, "notes_on_the_results": {"notes": ["The cut breaks 11.7 La–In (3.56 Å), 11.7 La–La (3.92 to 4.00 Å), 11.7 La–Si (3.16 Å) and 2.9 Si–Si (2.38 Å) bonds per nm², for the two new faces together.", "The remaining notes are on the crystal's structure and ground state.", "Learned potentials relaxed some other structures of this formula and put them higher, and DFT didn't calculate them, so one may still be lower."]}, "run_times": {"this_property": ["The learned potential PET-OMat, first guess at the structure, which DFT may not use (20 atoms): 8 s on 4 vCPUs (Intel Xeon).", "The learned potential PET-OMat, screening and relaxations of candidate slabs, 3 runs (at most 112 atoms): from 37 s (1 face) to 3.1 min (15 faces) on 16 vCPUs, summing to 4.4 min.", "r²SCAN relaxation in a fixed cell, 3 runs (cell with vacuum): from 31 s (20 atoms, 45 k-points, 7 steps) to 1.7 min (40 atoms, 27 k-points, 6 steps) on 16 vCPUs (AMD EPYC), summing to 3.1 min.", "r²SCAN single point, 6 runs: from 29 s (20 atoms, 104 k-points, cell with vacuum) to 1.9 min (40 atoms, 52 k-points, cell with vacuum) on 16 vCPUs (AMD EPYC), summing to 5.9 min.", "Together these used 3.6 vCPU-hours.", "These runs were for 3 cuts of its faces together."]}}